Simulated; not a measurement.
{"formula": "Hf6FeP2", "space_group": "P-62m", "property": "Bader charges", "method": {"name": "r²SCAN, with Bader's analysis of the density", "program": "our DFT code", "known_error": "In our tests on over 100 crystals, our DFT code's and VASP's mean charges of an element differed by 0.01 e in the median, and by about 0.3 e at most, in perchlorates, where our DFT code's match a calculation with all the electrons."}, "notes": ["Sites are numbered by element in the order of the structure's list, and are given only where an element's atoms differ by 0.05 e or more.", "A Bader charge is not an oxidation state: in a salt it's usually smaller, and in an alloy it also counts how the atoms share the space.", "Our own script averages the atoms' charges, and gives any maximum of the density on a bond between two like atoms of a non-metal or metalloid to those atoms.", "Electrons between the atoms, as in an electride, count as an atom's unless the density has a maximum there.", "The values leave out spin–orbit coupling.", "The remaining notes are on the crystal's structure and ground state.", "r²SCAN puts the magnetic metals Cr, Fe and Co too low in energy beside many of their compounds, so one that has been made can seem unstable, most of all where that element is among its competing phases.", "r²SCAN can give a metal moments that are too large, or that the real one lacks, and can choose the wrong order."], "caution": "The crystal's structure or ground state is in some doubt; see the notes after the results.", "values": {"mean_charges_e": {"Hf": 0.99, "Fe": -1.99, "P": -1.98}, "charges_of_unlike_sites_e": {"Hf1": 1.05, "Hf2": 0.94}, "mean_basin_volumes_Å3": {"Hf": 16.2, "Fe": 19.2, "P": 22.4}}, "structure": {"cell": {"a": 7.294, "c": 3.504}, "sites": [["Hf", "3f", 0.4131, 0, 0], ["Hf", "3g", 0.7492, 0, 0.5], ["Fe", "1a", 0, 0, 0], ["P", "2d", "1/3", "2/3", 0.5]], "relaxed_in": "r²SCAN", "starting_structure": "a calculated one from the Alexandria database"}, "ground_state": {"method": "r²SCAN", "program": "our DFT code", "energy_above_hull_meV_per_atom": 85, "magnetic_order": "antiferromagnetic"}, "notes_on_the_results": {"notes": ["The remaining notes are on the crystal's structure and ground state.", "In its magnetic order, a distortion shifts atoms by up to 0.04 Å, which is averaged out in the structure that is given."]}, "run_times": {"this_property": ["Our DFT code, r²SCAN single point with Bader charges (18 atoms, 336 k-points, spin-polarised): 3.3 min on 16 vCPUs (AMD EPYC)."]}}